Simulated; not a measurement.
{"formula": "CaLa2MgRu", "space_group": "P4/mmm", "property": "plasma frequency and Fermi velocity", "method": {"name": "r²SCAN", "program": "The DFT code and BoltzTraP2 26.3.1", "known_error": "In our tests on 28 metals, its plasma frequencies missed the measured ones by 13% in the median and were mostly too high, most of all in the magnets Fe and FeSn, at 1.7 and 2.6 times the measured."}, "notes": ["BoltzTraP2 interpolated the bands from 810 irreducible k-points. The sums over the Fermi surface are at 300 K, without spin–orbit coupling. The plasma frequency is Drude's, unscreened. All electrons are taken to have one mean free path λ, which isn't calculated. Correlations that make electrons heavier are left out."], "structure": {"cell": {"a": 5.403, "c": 5.531}, "sites": [["Ca", "1a", 0, 0, 0], ["La", "2e", 0, 0.5, 0.5], ["Mg", "1c", 0.5, 0.5, 0], ["Ru", "1d", 0.5, 0.5, 0.5]], "relaxed_in": "r²SCAN", "starting_structure": "a calculated one from the Alexandria database"}, "values": {"plasma_frequency_eV": 2.82, "rms_fermi_velocity_1e5_m_per_s": 3.63, "resistivity_times_mean_free_path_1e-16_ohm_m2": 24.8, "lowest_plasma_frequency_eV": 2.56, "highest_plasma_frequency_eV": 2.94, "resistivity_times_mean_free_path_along_best_axis_1e-16_ohm_m2": 23.3, "resistivity_times_mean_free_path_along_worst_axis_1e-16_ohm_m2": 28.5}, "ground_state": {"method": "r²SCAN", "program": "dft", "energy_above_hull_meV_per_atom": 85, "magnetic_order": "none"}, "notes_on_the_results": {"notes": ["The plasma frequency is 2.94 eV in the ab plane and 2.56 along c, with a root mean square of 2.82. On their own k-mesh, these sums have 0.74 states per eV and atom at the Fermi level.", "The resistivity times λ is 23.3 × 10⁻¹⁶ Ω m² in the ab plane and 28.5 along c, with a harmonic mean of 24.8."]}, "run_times": {"this_property": ["r²SCAN single point with band energies, 2 runs (5 atoms, 250 k-points): 14 s (bands at 58 k-points) and 19 s (bands at 135 k-points) on 4 vCPUs (AMD EPYC).", "r²SCAN single point with band energies, 5 runs (5 atoms, 250 k-points): from 8 s to 13 s (both of those: bands at 320 k-points) on 16 vCPUs (AMD EPYC), summing to 53 s.", "BoltzTraP2, band interpolation and Boltzmann transport, 4 runs (5 atoms): from 5 s (7 bands, 58 irreducible k-points) to 8 s (6 bands, 810 irreducible k-points) on 4 vCPUs (AMD EPYC), summing to 24 s.", "Together these used 18 vCPU-minutes."]}}